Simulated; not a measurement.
{"formula": "Sr3GaN3", "space_group": "P6_3/m", "property": "Seebeck coefficient against doping and temperature", "of": {"carriers": "holes"}, "method": {"name": "Boltzmann equation at a constant relaxation time, on HSE06's bands with spin–orbit coupling, as our own script fitted them to its levels and r²SCAN's", "program": "The DFT code and BoltzTraP2 26.3.1", "known_error": "In our tests on 16 doped crystals with gaps under 1 eV in r²SCAN, it missed 66 measured coefficients by 20 μV/K in the median, and nine in ten by under 70."}, "notes": ["BoltzTraP2 interpolated the bands from 87 k-points that symmetry leaves distinct, and misses further points near the edges by about 2 meV.", "Each mass is that of one parabolic band with as many holes and the same conductivity or Seebeck coefficient.", "While one sign of carrier conducts, the coefficient depends on how the relaxation time changes with energy, and not on its length. The second set of values has scattering in proportion to the density of states, which in doped crystals missed measurements by more, nearly always falling short, and sometimes had the wrong sign.", "Doping only moves the Fermi level in the static crystal's bands, which is crude at 10²¹ per cm³. Phonon drag and polarons are left out, and whether the crystal can be so doped or so heated isn't calculated."], "caution": "Some of these results are doubtful; see the notes after them.", "structure": {"cell": {"a": 7.57, "c": 5.408}, "sites": [["Sr", "6h", 0.358, 0.0719, 0.25], ["Ga", "2c", "1/3", "2/3", 0.25], ["N", "6h", 0.0956, 0.693, 0.25]], "relaxed_in": "r²SCAN", "starting_structure": "a measured one from the Crystallography Open Database"}, "values": {"net_doping_per_cm3": [1e+18, 1e+19, 1e+20, 1e+21], "seebeck_coefficient_microvolt_per_K": {"300 K": [686, 488, 292, 116], "600 K": [762, 563, 366, 173], "900 K": [802, 609, 411, 216]}, "seebeck_coefficient_with_scattering_by_density_of_states_microvolt_per_K": {"300 K": [633, 435, 241, 84], "600 K": [719, 521, 324, 136], "900 K": [478, 563, 368, 174]}, "seebeck_coefficient_by_axis_microvolt_per_K": {"a": {"300 K": [644, 446, 248, 63], "600 K": [748, 550, 355, 187], "900 K": [809, 652, 456, 278]}, "c": {"300 K": [692, 494, 298, 121], "600 K": [763, 565, 367, 172], "900 K": [801, 604, 406, 210]}}, "conductivity_over_relaxation_time_1e18_per_ohm_m_s": {"300 K": [0.017, 0.17, 1.7, 15], "600 K": [0.014, 0.14, 1.4, 13], "900 K": [0.011, 0.11, 1.1, 10]}, "conductivity_over_relaxation_time_by_axis_1e18_per_ohm_m_s": {"a": {"300 K": [0.0032, 0.031, 0.3, 1.9], "600 K": [0.0019, 0.019, 0.18, 1.5], "900 K": [0.0016, 0.016, 0.16, 1.5]}, "c": {"300 K": [0.046, 0.46, 4.5, 42], "600 K": [0.038, 0.38, 3.8, 35], "900 K": [0.03, 0.3, 3.0, 27]}}, "undoped_seebeck_coefficient_microvolt_per_K": {"900 K": -614}, "undoped_seebeck_coefficient_with_scattering_by_density_of_states_microvolt_per_K": {"900 K": -756}, "undoped_seebeck_coefficient_by_axis_microvolt_per_K": {"a": {"900 K": -787}, "c": {"900 K": -184}}, "undoped_conductivity_over_relaxation_time_1e18_per_ohm_m_s": {"900 K": 0.0019}, "undoped_conductivity_over_relaxation_time_by_axis_1e18_per_ohm_m_s": {"a": {"900 K": 0.002}, "c": {"900 K": 0.0016}}, "undoped_carriers_of_each_sign_per_cm3": {"900 K": 1.7e+16}, "fermi_level_below_the_valence_band_top_eV": {"300 K": [-0.14, -0.08, -0.02, 0.06], "600 K": [-0.34, -0.23, -0.1, 0.03], "900 K": [-0.57, -0.39, -0.21, -0.02]}, "conductivity_mass_in_electron_masses": {"300 K": [1.6, 1.6, 1.6, 1.8], "600 K": [2.0, 2.0, 2.0, 2.2], "900 K": [2.5, 2.5, 2.6, 2.8]}, "seebeck_mass_in_electron_masses": {"300 K": [4.4, 4.4, 4.4, 4.3], "600 K": [4.0, 4.0, 4.0, 3.8], "900 K": [3.8, 3.8, 3.8, 3.7]}, "highest_power_factor_over_relaxation_time_1e10_W_per_m_K2_s": {"300 K": 22, "600 K": 38, "900 K": 48}, "doping_at_that_power_factor_per_cm3": {"300 K": 6e+20, "600 K": 9e+20, "900 K": 1e+21}, "seebeck_coefficient_at_that_power_factor_microvolt_per_K": {"300 K": 156, "600 K": 179, "900 K": 216}, "gap_of_these_bands_eV": 1.43}, "ground_state": {"method": "r²SCAN", "program": "dft", "energy_above_hull_meV_per_atom": 0, "magnetic_order": "none"}, "notes_on_the_results": {"notes": ["The bands are r²SCAN's, corrected by a fit to HSE06's own levels at 36 k-points. Near the edges the fit misses a point that is left out of it by about 4 meV, on average.", "The bands have a gap of 1.43 eV, against a gap of 0.89 eV in r²SCAN with spin–orbit coupling.", "Within 0.3 eV of their top, the valence bands have maxima at K (2 valleys), at M (3 valleys, 0.05 eV lower), at K (2 valleys, 0.14 eV lower) and at M (3 valleys, 0.26 eV lower). Valleys with a barrier of under 15 meV between them count as one.", "At 900 K and light doping, the undoped crystal's own electrons and holes shrink the second set's values, which then hang on the gap.", "The undoped values hang on the gap, and the coefficient above all on the assumption that electrons and holes have the same relaxation time. At 900 K they hold only for a perfect crystal, since a real one's defects can outnumber so few carriers. At 900 K the coefficient can be tens of μV/K off, since the sums count no state over 18 kT from the Fermi level. At 300 and 600 K the gap is too wide for the sums to give them.", "The values without an axis are for grains of all orientations side by side. It can conduct under 5% as well in the plane of a and b as it does at best, so the coefficient there is of little use, and a few carriers of the other sign can set it.", "The highest power factor is sought among the dopings of 10¹⁷ to 10²¹ per cm³ that give the coefficient the carriers' own sign, and leave the Fermi level within 0.5 eV of the gap. At 900 K it is still rising at one of those limits.", "The remaining notes are on the crystal's structure and ground state.", "At its size, the gap in r²SCAN is typically 20 to 40% too narrow, by our tests, and can be under half the real one."]}, "run_times": {"this_property": ["r²SCAN+SOC single point with band energies, 5 runs (14 atoms, 96 k-points): from 14 s (bands at 18 k-points) to 39 s (bands at 79 k-points) on 16 vCPUs (AMD EPYC), summing to 1.7 min.", "Gaussian-process model of a hybrid's correction to the bands, 3 runs: 1 s each on 4 vCPUs (Intel Xeon), summing to 3 s.", "HSE06+SOC single point with band energies, 3 runs (14 atoms, 3×3×3 k-mesh, light settings): from 2.0 min to 3.0 min (both of those: bands at 9 k-points) on 16 vCPUs (AMD EPYC), summing to 7.8 min.", "BoltzTraP2, band interpolation and Boltzmann transport (14 atoms, 11 bands, 87 irreducible k-points): 4 s on 4 vCPUs (Intel Xeon).", "BoltzTraP2, band interpolation and search for valleys (14 atoms, 11 bands, 87 irreducible k-points): 2 s on 4 vCPUs (Intel Xeon).", "Together these used 2.5 vCPU-hours."]}}